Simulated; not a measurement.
{"formula": "V3Ni2N", "space_group": "P4_132", "property": "Bader charges", "method": {"name": "r²SCAN, with Bader's analysis of the density", "program": "our DFT code", "known_error": "In our tests on over 100 crystals, our DFT code's and VASP's mean charges of an element differed by 0.01 e in the median, and by about 0.3 e at most, in perchlorates, where our DFT code's match a calculation with all the electrons."}, "notes": ["A Bader charge is not an oxidation state: in a salt it's usually smaller, and in an alloy it also counts how the atoms share the space.", "Our own script averages the atoms' charges, and gives any maximum of the density on a bond between two like atoms of a non-metal or metalloid to those atoms.", "Electrons between the atoms, as in an electride, count as an atom's unless the density has a maximum there."], "caution": "The crystal's structure or ground state is in some doubt; see the notes after the results.", "structure": {"cell": {"a": 6.358}, "sites": [["V", "12d", 0.125, 0.2051, 0.4551], ["Ni", "8c", 0.0694, 0.0694, 0.0694], ["N", "4a", 0.375, 0.375, 0.375]], "relaxed_in": "r²SCAN", "starting_structure": "a calculated one from the Alexandria database"}, "values": {"mean_charges_e": {"V": 1.08, "Ni": -0.77, "N": -1.71}, "mean_basin_volumes_Å3": {"V": 9.5, "Ni": 13.3, "N": 9.2}}, "ground_state": {"method": "r²SCAN", "program": "our DFT code", "energy_above_hull_meV_per_atom": 53, "magnetic_order": "antiferromagnetic", "kind_of_order_is_decided_in_this_method": false}, "notes_on_the_results": {"notes": ["The remaining notes are on the crystal's structure and ground state.", "The magnetic order is undecided, since the lowest states are too close to rank with confidence. DFT often gives a metal weak moments that the real one lacks, so this one's may not be real."]}, "run_times": {"this_property": ["Our DFT code, r²SCAN single point with Bader charges (24 atoms, 500 k-points, spin-polarised): 10 min on 16 vCPUs (Intel Xeon)."]}}